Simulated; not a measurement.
{"formula": "V2CrIr2CuAl2", "space_group": "P-4m2", "property": "magnetic ground state among collinear orders", "method": {"name": "r²SCAN", "program": "dft", "known_error": "On metals of V to Ni other than oxides and halides in our tests, it told rightly whether a magnet has a net moment or is an antiferromagnet in 82 of 96, made strong magnets' net moments 14% too large on average, and gave moments to 13 of 22 that have no magnetic order. Its competing phases and elements may have used any of our builds. Put on one zero, their energies agreed within 0.13 meV per atom in nine of ten, but about one magnetic run in fifty ended in another state."}, "notes": ["The moments are spins alone, and a site's is that within a sphere whose radius is about 0.4 of its atom's shortest bond.", "A label such as Ir1 counts that element's sites, in the structure's order.", "The values with spin–orbit coupling rest on a further run, with no atom moved and the spins started along c. All the others leave it out.", "r²SCAN puts the magnetic metals Cr, Fe and Co too low in energy beside many of their compounds, so one that has been made can seem unstable, most of all where that element is among its competing phases.", "Plain r²SCAN's moments in the antiferromagnetic metals that we tested were about right where the measured ones are large, but 1 to 2 μB too high where those are about 2 μB or less. Plain r²SCAN also gives moments, small or large, to many metals that have no magnetic order."], "caution": "Some of these results are doubtful; see the notes after them.", "values": {"magnetic_order": "antiferromagnetic", "kind_of_order_is_decided_in_this_method": true, "net_moment_μB_per_formula_unit": 0.0, "site_moments_μB": {"V": [0.85, -0.85], "Cr": [1.61, -1.61], "Ir1": [0.11, -0.11]}, "with_spin_orbit": {"sizes_of_spin_moments_μB": {"V": 0.84, "Cr": 1.58}}, "without_it_on_the_same_k_points": {"sizes_of_spin_moments_μB": {"V": 0.85, "Cr": 1.6}}, "list_of_orders": [{"order": "the ground state's order (spins opposed in all of the Cr–V pairs at 2.54 Å, none of the V–V pairs at 4.20 Å, none of the Cr–Cr pairs at 4.20 Å, all of the V–V pairs at 4.33 Å and none of the Cr–V pairs at 5.04 Å)", "energy_meV_per_magnetic_atom": -14.6}, {"order": "Cr opposed to V (spins opposed in all of the Cr–V pairs at 2.54 Å, none of the V–V pairs at 4.20 Å, none of the Cr–Cr pairs at 4.20 Å, none of the V–V pairs at 4.33 Å and all of the Cr–V pairs at 5.04 Å)", "energy_meV_per_magnetic_atom": 0}, {"order": "spins opposed in all of the Cr–V pairs at 2.54 Å, half of the V–V pairs at 4.20 Å, half of the Cr–Cr pairs at 4.20 Å and none of the Cr–V pairs at 5.04 Å (0.6 μB on only half of the V and 1.1 μB on Cr)", "energy_meV_per_magnetic_atom": 13.0}]}, "structure": {"cell": {"a": 4.192, "c": 6.04}, "sites": [["V", "2g", 0, 0.5, 0.2375], ["Cr", "1a", 0, 0, 0], ["Ir", "1b", 0.5, 0.5, 0], ["Ir", "1d", 0, 0, 0.5], ["Cu", "1c", 0.5, 0.5, 0.5], ["Al", "2g", 0, 0.5, 0.7407]], "relaxed_in": "r²SCAN", "starting_structure": "a calculated one from the Open Quantum Materials Database"}, "ground_state": {"method": "r²SCAN", "program": "dft", "energy_above_hull_meV_per_atom": 62}, "notes_on_the_results": {"notes": ["By their coarse meshes of k-points, the list's energies can be several meV off.", "Spins are opposed in all of the Cr–V pairs at 2.54 Å. The spins form alternating (001) layers, 1.4 to 3.2 Å apart.", "This is the lowest state found from 15 collinear starts. The list's distances and energies, per V or Cr atom, are from rougher runs with fewer k-points, on the structure relaxed from parallel spins. With the two compared states relaxed and with the full k-points, this state lies 12.6 meV per V or Cr atom below the state that parallel spins led to. Some spins of a parallel start turned over by themselves, so there is no relaxed parallel state to compare with. The list leaves out further states, from +14.6 up."]}}